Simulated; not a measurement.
{"formula": "NbS2F2", "space_group": "P-1", "property": "dielectric response", "method": {"name": "r²SCAN perturbation theory for the field, and r²SCAN+rVV10 finite displacements for the vibrations, at 0 K", "program": "dft", "known_error": "In our tests against measurements, in r²SCAN, electronic permittivities under 5, in transition metals' compounds, were typically 10% off (4 crystals), and static ones under 20 were 4% off (85, mostly measured at room temperature)."}, "notes": ["The indices and the reflectance, at normal incidence, hold well below the gap and above the vibrations, and the polarisability is by Clausius and Mossotti's relation. A single permittivity is a mean over directions, and the single index and the reflectance follow from the mean electronic permittivity. The principal indices are listed lowest first, and the birefringence is their spread.", "Tensors have x along a and y in the plane of a and b, and a Born tensor is that of the atom at its site's listed position, with a row for each direction of the field. An element's sites are numbered in the structure's order.", "The listed frequencies are harmonic, at Γ and transverse, with each degenerate set given once. Stability away from Γ wasn't calculated.", "The remaining notes are on the crystal's structure and ground state.", "The gap in r²SCAN+rVV10 is typically 20 to 30% too narrow, by our tests."], "structure": {"cell": {"a": 5.3, "b": 5.846, "c": 6.778, "alpha": 97.71, "beta": 109.86, "gamma": 116.85}, "sites": [["Nb", "2i", 0.1379, 0.2746, 0.5001], ["S", "2i", 0.2032, 0.9199, 0.3135], ["S", "2i", 0.2333, 0.1412, 0.8391], ["F", "2i", 0.2111, 0.6483, 0.6784], ["F", "2i", 0.3615, 0.4991, 0.3215]], "relaxed_in": "r²SCAN+rVV10", "starting_structure": "a guess, made by putting other elements into another crystal's structure, and relaxing or resizing it with learned potentials"}, "values": {"static_permittivity": 6.44, "electronic_permittivity": 4.49, "ionic_permittivity": 1.95, "refractive_index": 2.12, "principal_refractive_indices": [2.003, 2.159, 2.19], "birefringence": 0.187, "reflectance_below_the_gap": 0.129, "electronic_polarisability_Å3_per_formula_unit": 10.6, "static_permittivity_tensor": [[6.94, 0.08, 0], [0.08, 8.02, -0.08], [0, -0.08, 4.36]], "electronic_permittivity_tensor": [[4.73, 0.05, -0.13], [0.05, 4.7, -0.05], [-0.13, -0.05, 4.04]], "born_charges_e": [{"site": "Nb", "mean": 3.18, "tensor": [[3.34, 0.03, -0.06], [0.02, 4.46, 0.03], [-0.01, -0.03, 1.75]]}, {"site": "S1", "mean": -0.24, "tensor": [[-0.49, 0.01, 0.36], [-0.03, -0.17, 0], [0.64, 0.02, -0.05]]}, {"site": "S2", "mean": -0.13, "tensor": [[0.17, -0.03, 0.09], [0.01, -0.15, 0], [-0.35, 0.01, -0.43]]}, {"site": "F1", "mean": -1.41, "tensor": [[-1.51, 0.9, -0.24], [1.38, -2.06, -0.15], [-0.21, -0.03, -0.66]]}, {"site": "F2", "mean": -1.4, "tensor": [[-1.51, -0.91, -0.15], [-1.38, -2.09, 0.11], [-0.07, 0.03, -0.61]]}], "infrared_active_frequencies_cm-1": [130, 225, 236, 271, 300, 307, 333, 348, 361, 415, 431, 589], "permittivity_that_each_adds": [0.0, 0.03, 0.02, 0.05, 0.07, 0.08, 0.1, 0.08, 0.58, 0.87, 0.06, 0.02], "other_optical_frequencies_cm-1": [121, 157, 182, 210, 235, 262, 294, 303, 329, 350, 357, 384, 463, 466, 591], "highest_polar_longitudinal_frequency_cm-1": 594}, "ground_state": {"method": "r²SCAN+rVV10", "program": "dft", "energy_above_hull_meV_per_atom": 14, "magnetic_order": "none"}, "notes_on_the_results": {"notes": ["Light that passes straight through the layers has indices of 2.159 and 2.183, which differ by 0.024.", "For a field straight across the layers the static permittivity is 4.36. Of the 1.95 that the ions add to the mean permittivity, 0.87 comes from the vibration at 415 cm⁻¹ (kinetic energy 89% F) and 0.58 from that at 361 cm⁻¹ (46% F, 31% Nb and 23% S). The lowest vibration that adds 0.1 or more is at 333 cm⁻¹ (79% F and 14% Nb), and adds 0.10. The polar vibrations' mean frequency, weighted by what each adds and taken over inverse squares, is 373 cm⁻¹. That leaves out those under 271 cm⁻¹, which together add only 0.05.", "The lowest optical vibration's kinetic energy is 82% S and 18% F, and the highest one's 99% S.", "The structure's symmetry forbids piezoelectricity."]}, "run_times": {"this_property": ["r²SCAN+rVV10 finite-difference Γ-point phonons with their ground state (10 atoms, 100 k-points): 57 s on 16 vCPUs (AMD EPYC).", "r²SCAN DFPT permittivity and Born charges with their ground state (10 atoms, 100 k-points, further k-points of its own for the field's response): 19 s on 16 vCPUs (AMD EPYC).", "Together these used 20 vCPU-minutes."]}}